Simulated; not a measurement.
{"formula": "ErAuPb", "space_group": "F-43m", "property": "Raman spectrum", "method": {"name": "harmonic modes at Γ, from force constants by perturbation theory in r²SCAN", "program": "Our DFT code, with our own scripts for the modes and their symmetries", "known_error": "In our tests on 8 metals, half of 23 measured Raman lines were met within 2.1%, but three were 13 to 15% off."}, "notes": ["The lines' areas aren't calculated.", "The k-points can move a metal's low modes far: in our tests a denser mesh raised one by half in one metal, and made a large imaginary one real in another.", "The vibrations are calculated without spin–orbit coupling, which can shift them with such heavy atoms.", "Our tests of these vibrations against measurement had no crystal with a partly filled 4f shell in the core.", "The remaining notes are on the crystal's structure and ground state.", "Er is calculated as trivalent, with its 4f electrons held in the core, so their moment and levels are left out. Its PAW file is pslibrary's, regenerated with an added f projector that was set by agreement with VASP.", "The ground state's values with spin–orbit coupling are our DFT code's without it, plus the changes that VASP finds in r²SCAN, since our DFT code can't add it with our PAW files that hold 4f electrons in the core."], "caution": "Some of these results are doubtful; see the notes after them.", "structure": {"cell": {"a": 6.739}, "sites": [["Er", "4a", 0, 0, 0], ["Au", "4c", 0.25, 0.25, 0.25], ["Pb", "4b", 0.5, 0.5, 0.5]], "relaxed_in": "r²SCAN", "starting_structure": "a measured one from the Crystallography Open Database"}, "values": {"lines_allowed_by_symmetry": 2, "strongest_line_cm-1": null, "strongest_line_percent_of_area": null, "strongest_line_efficiency_1e-9_per_cm_per_sr": null, "total_efficiency_1e-9_per_cm_per_sr": null, "lines": [{"frequency_cm-1": 110, "symmetry": "T2", "kinetic_energy_and_motion": "Pb 53%, Er 45%"}, {"frequency_cm-1": 123, "symmetry": "T2", "kinetic_energy_and_motion": "Au 64%, Er 26%"}], "optical_modes_by_where_symmetry_allows_them": {"Raman and infrared": "2T2"}}, "ground_state": {"method": "r²SCAN", "program": "our DFT code", "energy_above_hull_meV_per_atom": 0, "magnetic_order_without_4f_moments": "none"}, "notes_on_the_results": {"notes": ["In r²SCAN the crystal has no gap, so any laser would be in resonance.", "A separate calculation of its harmonic spectrum, by frozen waves, found no imaginary mode at its own wavevectors.", "The remaining notes are on the crystal's structure and ground state.", "The ground state's bands, in r²SCAN, touch or overlap only slightly, and that functional can close a real gap."]}, "run_times": {"this_property": ["Our DFT code, r²SCAN DFPT Γ-point phonons with their ground state (3 atoms, 14×14×14 k-mesh): 2.1 min on 16 vCPUs (Intel Xeon)."]}}